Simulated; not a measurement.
{"material": "amorphous Al₅₄Y₃₂Sr₁₄ oxynitride with 12% N", "nominal_atomic_percent": {"Al": 22.99, "N": 6.89, "O": 50.54, "Sr": 5.96, "Y": 13.62}, "how_its_cells_were_made": "The learned potential PET-MAD-S 1.6 cooled 6 melts of about 101 atoms (starting temperature 3500 to 4100 K) at 78 to 91 K/ps, with its pressure corrected to DFT's, to 45% of their starting temperature, and then to 300 K in a few ps. VASP, in r²SCAN+rVV10 without spin, then relaxed each glass's atoms and volume at 0 K. Springs kept the hot anions from pairing. So fast a quench leaves more disorder than a real glass has, and the composition may really crystallise or unmix.", "cell": "Number 6 of 6. One cell's values scatter about the glass's.", "atoms_in_the_cell": {"Al": 23, "N": 7, "O": 51, "Sr": 6, "Y": 14}, "structure": {"method": "A learned potential's quench, last relaxed in r²SCAN+rVV10 by our DFT code.", "cubic_cell_side_angstrom": 11.157, "positions_angstrom": {"Al": [[4.24, 0.95, 5.92], [3.76, 2.08, 3.28], [0.97, 1.9, 4.82], [3.03, 6.26, 0.52], [9.53, 6.23, 7.58], [8.25, 9.03, 7.63], [6.39, 3.13, 6.98], [0.39, 5.95, 0.68], [6.07, 9.49, 5.03], [1.47, 6.3, 8.58], [9.98, 10.8, 9.27], [7.27, 6.65, 9.73], [7.63, 10.65, 2.56], [8.41, 3.61, 9.13], [5.92, 1.64, 1.15], [3.51, 0.11, 0.81], [0.74, 0.2, 6.97], [8.82, 1.25, 0.26], [0.02, 8.78, 7.83], [4.23, 7.6, 9.37], [2.38, 4.18, 9.86], [10.0, 3.37, 2.46], [4.62, 4.42, 1.52]], "N": [[7.28, 0.44, 0.94], [1.54, 5.86, 10.4], [9.59, 4.38, 7.93], [8.1, 7.29, 8.2], [0.11, 6.99, 7.55], [5.1, 2.53, 5.87], [2.78, 1.51, 4.76]], "O": [[4.16, 0.24, 7.56], [3.74, 3.3, 8.86], [7.14, 9.79, 6.43], [0.31, 2.68, 3.35], [6.46, 9.47, 3.32], [8.32, 10.19, 9.03], [10.74, 8.3, 4.3], [5.89, 4.75, 7.46], [10.56, 0.73, 8.04], [9.61, 1.99, 1.58], [8.42, 0.27, 3.93], [5.92, 3.43, 0.9], [10.93, 4.58, 1.58], [11.12, 5.54, 4.33], [0.57, 3.18, 5.98], [3.55, 7.77, 10.98], [7.47, 7.69, 11.11], [4.6, 10.51, 5.16], [8.75, 4.03, 3.47], [1.78, 1.53, 7.49], [10.93, 9.28, 9.5], [2.27, 11.05, 10.76], [6.91, 2.6, 8.61], [0.93, 10.4, 2.42], [2.78, 8.33, 4.7], [3.65, 4.59, 0.02], [0.1, 0.44, 5.33], [8.88, 9.41, 2.14], [10.54, 7.36, 0.81], [5.46, 1.7, 2.89], [3.76, 9.83, 1.74], [1.45, 2.71, 10.17], [3.68, 3.8, 2.87], [5.49, 6.41, 9.62], [2.69, 5.37, 5.08], [9.82, 9.49, 6.97], [6.05, 5.35, 4.45], [5.36, 7.92, 5.58], [9.99, 11.12, 10.99], [4.54, 6.17, 1.85], [9.2, 2.32, 10.01], [2.92, 1.21, 2.02], [7.64, 4.93, 10.0], [2.95, 7.27, 8.17], [1.43, 9.74, 7.18], [4.73, 1.02, 11.06], [1.72, 4.59, 8.14], [4.92, 9.06, 8.75], [8.86, 6.16, 5.84], [7.83, 2.97, 5.91], [1.82, 6.3, 1.84]], "Sr": [[5.58, 8.35, 1.22], [8.66, 0.6, 6.21], [0.7, 1.35, 0.96], [6.14, 11.12, 9.21], [9.34, 6.78, 3.15], [1.42, 8.96, 0.4]], "Y": [[2.76, 10.29, 3.58], [9.2, 8.88, 0.07], [6.74, 6.35, 6.37], [1.5, 4.6, 3.24], [10.34, 10.22, 3.63], [3.03, 1.24, 9.22], [9.75, 4.19, 5.53], [0.08, 2.91, 8.39], [3.7, 9.19, 6.94], [2.98, 3.61, 6.54], [5.55, 4.2, 9.71], [0.97, 7.16, 5.35], [4.23, 6.55, 4.13], [6.67, 3.28, 4.06]]}}, "density": {"method": "The volume that VASP's r²SCAN+rVV10 gave after the learned potential's quench.", "known_error": "It was 4% from the measured density (root mean square) in 45 oxide glasses and dense films.", "g_per_cm3": 3.95}, "thermal_conductivity": {"method": "Calculated by the harmonic theory of Allen and Feldman, in r²SCAN+rVV10 without spin, by our plane-wave PAW DFT code. That relaxed the cell's atoms again at its volume, to 0.003 eV/Å, and found its force constants by perturbation theory, at 500 eV and Γ. They were interpolated to 4×4×4 wavevectors, with the long-ranged forces of the Born charges. A mode's diffusivity sums its couplings to the others by the heat flux, and we gave that sum's delta function a Gaussian's standard deviation of 1.2 meV, which is four spacings of the lower half of the modes. The modes have Bose–Einstein statistics, and the structure is frozen at every temperature. Anharmonicity, the long free paths of sound waves, any electrons' heat and a film's interfaces are left out.", "known_error": "It usually reads low, and it failed its check on films. For about 55 bulk oxide glasses at room temperature, it gave a median 0.8 of the measured value, and 0.65 to 1.1 for eight in ten. About a quarter of those were measured as diffusivities, which we multiplied by our own heat capacities. For 19 oxide and nitride films the median was 0.8 too, but that range was 0.5 to 1.6, and it predicted the changes between one laboratory's films no better than assuming none. In–Zn and In–Ga–Zn oxides read 0.45 to 0.75, and no oxide of Hf or Zr could be checked. Other temperatures are nearly unchecked, and the cold values can be much lower still, as Si₃N₄'s was at 100 K.", "at_300_k_w_per_m_k": 0.857, "along_x_y_and_z_at_300_k_w_per_m_k": [0.908, 0.848, 0.815], "by_temperature_w_per_m_k": {"100 K": 0.419, "150 K": 0.587, "200 K": 0.708, "250 K": 0.794, "300 K": 0.857, "400 K": 0.936, "500 K": 0.981, "600 K": 1.01}}, "dielectric_response": {"method": "Perturbation theory in r²SCAN+rVV10 by our DFT code, on a shifted 2×2×2 mesh, with the ions' part from the harmonic modes at Γ. One soft mode can dominate that part in a cell.", "known_error": "These weren't themselves checked against measurements. In 356 oxide cells both constants were a median 2% above those of a method in VASP, whose static constant erred by about 25% against measured oxides. That one was 1.6 to 1.8 times too high for five of nine films with much La or Zr, and only 0.4 to 0.6 of the four highest measured constants, those of Nb₂O₅, SrTa₂O₆, LaLuO₃ and a bismuth borate.", "electronic_dielectric_constant": 3.32, "static_dielectric_constant": 10.9, "mean_born_charges_e": {"Al": 2.53, "N": -2.31, "O": -2.09, "Sr": 2.51, "Y": 3.52}}, "run_times": ["r²SCAN+rVV10 relaxation, perturbation theory with a field and Allen–Feldman sums in our DFT code (101 atoms): 522 s on 16 vCPUs (AMD EPYC)."]}